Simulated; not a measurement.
{"formula": "Ca2ZrSi4O12", "space_group": "P2_1/m", "property": "refractive index and optical absorption", "method": {"name": "r²SCAN by independent particles, moved to HSE06's gap, without excitons, local fields, phonons or spin–orbit coupling", "program": "dft", "known_error": "In our tests on 54 crystals with direct gaps over 1.2 eV, it missed the refractive index measured below the gap by 3% on average, while Abbe numbers were about a quarter too high, and absorption near the edge was often only half the measured."}, "notes": ["The onsets share the error of HSE06's gap. In our tests on 19 crystals other than halides to which it gave over 6 eV, HSE06 missed the measured gap, mostly an edge of absorption, by 0.65 eV on average, and was usually too narrow.", "Coordinates of k are in the reciprocal axes of the conventional cell.", "The remaining notes are on the crystal's structure and ground state.", "The gap in r²SCAN is typically 20 to 30% too narrow, by our tests."], "values": {"refractive_index_at_long_wavelengths": 1.64, "electronic_permittivity": 2.69, "refractive_index_at_589_nm": 1.65, "refractive_index_at_589_nm_by_polarisation": {"along b": 1.65, "nearly perpendicular to the ab plane": 1.66, "at 4° from a": 1.66}, "birefringence_at_long_wavelengths": 0.012, "birefringence_at_589_nm": 0.013, "abbe_number": 61, "onset_of_direct_absorption_at_1_per_μm_eV": 7.04, "onset_above_band_gap_eV": 0.3, "onset_of_direct_absorption_at_10_per_μm_eV": 7.2, "direct_absorption_at_589_nm_per_μm": 0, "efficiency_of_an_ideal_solar_cell_0.5_μm_thick_by_direct_absorption_percent": 0.0}, "measured": ["Measured on Ca2Zr(SiO3)4 (phase not stated): refractive index 1.658 (at 589 nm, greatest principal value).", "Measured on Ca2Zr(SiO3)4 (phase not stated): refractive index 1.653 (at 589 nm, least principal value)."], "structure": {"cell": {"a": 5.328, "b": 13.696, "c": 7.416, "beta": 109.05}, "sites": [["Ca", "2a", 0, 0, 0], ["Ca", "2e", 0.1673, 0.25, 0.3133], ["Zr", "2c", 0, 0, 0.5], ["Si", "4f", 0.4316, 0.6401, 0.8846], ["Si", "4f", 0.4338, 0.6381, 0.3199], ["O", "2e", 0.6302, 0.25, 0.6308], ["O", "2e", 0.6943, 0.25, 0.1919], ["O", "4f", 0.2091, 0.5667, 0.3437], ["O", "4f", 0.2149, 0.5635, 0.7586], ["O", "4f", 0.2654, 0.1193, 0.5448], ["O", "4f", 0.2743, 0.1327, 0.1202], ["O", "4f", 0.4023, 0.6267, 0.0952]], "relaxed_in": "r²SCAN", "starting_structure": "a calculated one from the Materials Project"}, "ground_state": {"method": "r²SCAN", "program": "dft", "energy_above_hull_meV_per_atom": 12, "magnetic_order": "none"}, "notes_on_the_results": {"notes": ["Every transition is moved up by 1.19 eV, which makes the least direct gap 6.95 eV, as in HSE06. The band gap in HSE06 is 6.74 eV, and without phonons nothing is absorbed between the two.", "The transition across r²SCAN's least direct gap, at the zone-boundary point k = (0, 0, 0.5), is forbidden or nearly so: its Kane energy 2|p|²/m is under 0.01 eV. The first transition at that point whose mean Kane energy is 1 eV or more lies 0.93 eV higher.", "The polarisations' onsets lie close together: their spread, from where one reaches 1 per μm to where all do, is 0.06 eV.", "Up to 14 eV, the mean ε₂, smoothed, has peaks of 2.2 at 8.1 eV, 3.0 at 10.6 eV and 2.9 at 12.1 eV."]}, "run_times": {"this_property": ["HSE06 single point with band energies (38 atoms, 12 k-points, bands at 2 k-points): 2.5 min on 16 vCPUs (AMD EPYC).", "r²SCAN single point with independent-particle optics, 2 runs (38 atoms, 40 k-points): 22 s (1 k-point for the optics, 107 empty bands) and 9.6 min (148 empty bands) on 16 vCPUs (AMD EPYC).", "Together these used 3.3 vCPU-hours."]}}